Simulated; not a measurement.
{"formula": "Li4Hg3Bi", "space_group": "I4/mmm", "property": "electric field gradients and quadrupole couplings", "method": {"name": "r²SCAN", "program": "dft", "known_error": "These runs use's own PAW data, which differ from the ground state's."}, "notes": ["Spin–orbit coupling is left out, which can move the gradients at and beside Hg and Bi. In our tests it moved some heavy elements' by next to nothing, and Bi's in Bi₂Se₃ by over half."], "caution": "Some of these results are doubtful; see the notes after them.", "structure": {"cell": {"a": 4.932, "c": 13.004}, "sites": [["Li", "8g", 0, 0.5, 0.1252], ["Hg", "2a", 0, 0, 0], ["Hg", "4e", 0, 0, 0.2477], ["Bi", "2b", 0, 0, 0.5]], "relaxed_in": "r²SCAN", "starting_structure": "a calculated one from the Alexandria database"}, "values": {"sites": {"Li": {"Vzz_1e21_V_per_m2": 0.04}, "Hg1": {"Vzz_1e21_V_per_m2": 5.0, "asymmetry": 0.0, "isotope": "201Hg", "quadrupole_coupling_size_MHz": 46.8, "highest_NQR_line_MHz": 23.4}, "Hg2": {"Vzz_1e21_V_per_m2": null}, "Bi": {"Vzz_1e21_V_per_m2": 12.3, "asymmetry": 0.0, "Vzz_axis": "along c (towards a neighbouring Hg)", "isotope": "209Bi", "quadrupole_coupling_size_MHz": 126, "highest_NQR_line_MHz": 21.0}}}, "ground_state": {"method": "r²SCAN", "program": "dft", "energy_above_hull_meV_per_atom": 25, "magnetic_order": "none"}, "notes_on_the_results": {"notes": ["The gradients are for atoms at rest. Vzz is the tensor's principal value of largest size. A coupling is the size of eQVzz/h, for the isotope's tabulated quadrupole moment Q (Stone, IAEA, INDC(NDS)-0833, 2021, and for Bi arXiv:2503.19488). A site's number counts its element's sites in the structure's order.", "In 10²¹ V/m², Vzz comes out as −0.3 (asymmetry 0.00) at Hg2. That isn't given as a value, since it changes much with the k-points.", "By Löwdin's projections in the DFT code, Bi's p orbital along the axis of Vzz holds 1.49 electrons, and the two across it 1.52 each on average. These counts move charge from anions to cations, so they compare only between sites with like neighbours, and to about 0.03 electron. In our tests an imbalance of under 0.2 electron followed the gradient poorly.", "At Li and Hg1, a coarser mesh of k-points may change the gradient by up to a quarter, or by 0.04 × 10²¹ V/m² where it is small.", "We haven't compared a gradient at Hg1 with measurement, so the known error doesn't cover it.", "At Li the asymmetry comes out as 0.05, and 7Li's coupling and highest NQR line as 0.034 and 0.017 MHz. Only Vzz is given as a value, and it shows only that the gradient is near zero, since in a metal so small a one may be mostly the k-mesh's noise."]}, "run_times": {"this_property": ["r²SCAN single point with electric field gradients (8 atoms, 3,087 k-points): 39 s on 4 vCPUs (Intel Xeon).", "r²SCAN single point with electric field gradients on a coarser k-mesh as a check (8 atoms, 1,200 k-points): 36 s on 4 vCPUs (Intel Xeon).", "r²SCAN single point (8 atoms, 576 k-points): 17 s on 4 vCPUs (Intel Xeon).", "Together these used 6.1 vCPU-minutes."]}}